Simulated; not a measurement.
{"material": "amorphous In₆₀Zn₂₇Ga₁₃ oxide", "nominal_atomic_percent": {"Ga": 5.5, "In": 25.37, "O": 57.72, "Zn": 11.42}, "how_its_cells_were_made": "The learned potential PET-MAD-S 1.6 cooled 6 melts of about 100 atoms (starting temperature 2900 to 3300 K) at 65 to 210 K/ps, with its pressure corrected to DFT's, to 45% of their starting temperature, and then to 300 K in a few ps. VASP, in r²SCAN+rVV10 without spin, then relaxed each glass's atoms and volume at 0 K. Springs kept the hot anions from pairing. So fast a quench leaves more disorder than a real glass has, and the composition may really crystallise or unmix.", "cell": "Number 5 of 6. One cell's values scatter about the glass's.", "atoms_in_the_cell": {"Ga": 6, "In": 26, "O": 59, "Zn": 11}, "structure": {"method": "A learned potential's quench, last relaxed in r²SCAN+rVV10 by our DFT code.", "cubic_cell_side_angstrom": 10.967, "positions_angstrom": {"Ga": [[4.16, 1.41, 6.21], [4.56, 0.82, 3.41], [10.91, 3.21, 5.0], [5.71, 8.1, 7.78], [5.23, 4.83, 6.69], [1.97, 6.26, 9.05]], "In": [[7.38, 5.52, 1.67], [10.9, 4.01, 9.58], [2.19, 4.39, 6.47], [8.38, 3.83, 7.24], [9.3, 0.64, 5.08], [1.62, 1.06, 3.32], [6.5, 9.67, 4.93], [9.5, 0.79, 9.25], [3.13, 7.34, 5.59], [8.87, 8.42, 2.9], [7.65, 8.77, 10.65], [0.16, 8.85, 8.75], [5.09, 10.96, 10.59], [6.72, 0.32, 7.9], [3.85, 2.97, 8.85], [7.14, 2.56, 10.28], [5.0, 8.35, 2.24], [9.96, 2.46, 1.78], [4.72, 2.89, 1.48], [5.26, 5.89, 10.3], [1.63, 1.4, 10.87], [7.36, 3.17, 4.03], [2.16, 4.76, 0.93], [10.74, 6.68, 5.83], [7.43, 6.36, 5.09], [3.19, 9.94, 8.24]], "O": [[0.31, 6.15, 9.95], [8.88, 5.91, 6.72], [8.42, 1.48, 3.22], [1.27, 10.23, 7.43], [8.93, 4.22, 2.5], [5.84, 0.6, 6.01], [4.07, 8.56, 6.9], [2.96, 10.78, 10.33], [1.94, 4.27, 8.61], [5.8, 9.28, 0.57], [2.92, 8.82, 1.81], [6.28, 4.15, 0.35], [6.54, 5.1, 3.57], [8.57, 9.77, 4.57], [4.11, 3.19, 6.69], [6.58, 7.24, 9.27], [5.67, 10.37, 3.17], [9.38, 6.71, 4.1], [5.96, 6.59, 6.58], [5.61, 6.57, 1.26], [5.08, 4.7, 8.57], [10.47, 8.46, 6.76], [1.71, 6.46, 7.14], [8.49, 9.91, 1.41], [8.94, 4.61, 9.14], [0.59, 3.42, 0.51], [9.11, 0.12, 7.15], [2.09, 8.24, 9.32], [0.45, 0.77, 1.54], [1.16, 2.6, 6.19], [3.79, 5.34, 5.5], [0.41, 2.79, 3.31], [3.59, 4.37, 2.33], [8.59, 7.08, 0.96], [0.3, 0.16, 4.62], [0.51, 4.96, 4.99], [10.82, 8.5, 1.9], [6.95, 9.15, 6.88], [3.21, 1.07, 7.77], [3.32, 1.19, 2.08], [0.87, 6.04, 1.99], [6.78, 4.04, 5.96], [3.28, 0.72, 4.75], [6.85, 7.93, 3.71], [4.04, 7.33, 3.75], [5.22, 9.8, 8.78], [9.03, 2.06, 10.96], [7.68, 10.7, 9.67], [0.36, 1.94, 9.09], [7.94, 2.15, 8.35], [6.11, 1.36, 0.9], [10.89, 10.38, 10.12], [3.16, 6.0, 10.48], [9.12, 8.23, 9.11], [9.18, 2.82, 5.5], [5.48, 1.64, 9.24], [5.5, 2.4, 3.47], [1.3, 7.95, 4.72], [3.23, 2.88, 10.84]], "Zn": [[2.5, 8.96, 0.07], [10.42, 10.16, 1.02], [1.22, 1.2, 7.46], [10.57, 6.93, 0.64], [1.57, 7.84, 2.77], [4.55, 5.49, 3.52], [7.29, 0.3, 2.05], [8.79, 9.16, 7.19], [8.51, 6.46, 8.67], [10.47, 5.33, 3.12], [0.74, 9.59, 5.64]]}}, "density": {"method": "The volume that VASP's r²SCAN+rVV10 gave after the learned potential's quench.", "known_error": "It was 4% from the measured density (root mean square) in 45 oxide glasses and dense films.", "g_per_cm3": 6.38}, "thermal_conductivity": {"method": "Calculated by the harmonic theory of Allen and Feldman, in r²SCAN+rVV10 without spin, by our plane-wave PAW DFT code. That relaxed the cell's atoms again at its volume, to 0.003 eV/Å, and found its force constants by perturbation theory, at 500 eV and Γ. They were interpolated to 4×4×4 wavevectors, with the long-ranged forces of the Born charges. A mode's diffusivity sums its couplings to the others by the heat flux, and we gave that sum's delta function a Gaussian's standard deviation of 0.95 meV, which is four spacings of the lower half of the modes. The modes have Bose–Einstein statistics, and the structure is frozen at every temperature. Anharmonicity, the long free paths of sound waves, any electrons' heat and a film's interfaces are left out.", "known_error": "It usually reads low, and it failed its check on films. For about 55 bulk oxide glasses at room temperature, it gave a median 0.8 of the measured value, and 0.65 to 1.1 for eight in ten. About a quarter of those were measured as diffusivities, which we multiplied by our own heat capacities. For 19 oxide and nitride films the median was 0.8 too, but that range was 0.5 to 1.6, and it predicted the changes between one laboratory's films no better than assuming none. In–Zn and In–Ga–Zn oxides read 0.45 to 0.75, and no oxide of Hf or Zr could be checked. Other temperatures are nearly unchecked, and the cold values can be much lower still, as Si₃N₄'s was at 100 K.", "at_300_k_w_per_m_k": 0.789, "along_x_y_and_z_at_300_k_w_per_m_k": [0.786, 0.83, 0.753], "by_temperature_w_per_m_k": {"100 K": 0.456, "150 K": 0.592, "200 K": 0.684, "250 K": 0.747, "300 K": 0.789, "400 K": 0.841, "500 K": 0.868, "600 K": 0.884}}, "dielectric_response": {"method": "Perturbation theory in r²SCAN+rVV10 by our DFT code, on a shifted 2×2×2 mesh, with the ions' part from the harmonic modes at Γ. One soft mode can dominate that part in a cell.", "known_error": "These weren't themselves checked against measurements. In 356 oxide cells both constants were a median 2% above those of a method in VASP, whose static constant erred by about 25% against measured oxides. That one was 1.6 to 1.8 times too high for five of nine films with much La or Zr, and only 0.4 to 0.6 of the four highest measured constants, those of Nb₂O₅, SrTa₂O₆, LaLuO₃ and a bismuth borate.", "electronic_dielectric_constant": 4.36, "static_dielectric_constant": 15.5, "mean_born_charges_e": {"Ga": 2.9, "In": 3.22, "O": -2.11, "Zn": 2.12}}, "notes_on_the_results": {"remarks": ["1 of the 6 melts showed Bragg peaks at first, and ended amorphous only when cooled again, faster."]}, "run_times": ["r²SCAN+rVV10 relaxation, perturbation theory with a field and Allen–Feldman sums in our DFT code (102 atoms): 827 s on 16 vCPUs (AMD EPYC)."]}